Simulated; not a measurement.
{"formula": "Cs2AgNbSe4", "space_group": "Fddd", "property": "spin–orbit splittings at the band edges", "method": {"name": "r²SCAN with spin–orbit coupling", "program": "dft", "known_error": "In our tests on 11 semiconductors with no atom heavier than tellurium, r²SCAN's split-off energies were typically 5% under the measured ones (in Carrier and Wei, arXiv:cond-mat/0403409), while its gaps are usually too narrow, and its spin splittings have had only one test against measurement (Sakano et al., arXiv:1205.3005)."}, "notes": ["The bands, and so the gap, were made self-consistent with spin–orbit coupling, with no atom moved.", "The crystal has an inversion, which with time reversal keeps every level twofold, so no band's spins are split.", "Coordinates of k are in the reciprocal axes of the conventional cell.", "The remaining notes are on the crystal's structure and ground state.", "r²SCAN+rVV10 puts Cu's and Ag's filled d levels too high, so such a compound's gap is typically 0.6 to 1.1 eV too narrow, and can close."], "structure": {"origin_choice": 2, "cell": {"a": 6.097, "b": 14.423, "c": 25.071}, "sites": [["Cs", "16g", 0.125, 0.125, 0.4442], ["Ag", "8a", 0.125, 0.125, 0.125], ["Nb", "8b", 0.125, 0.125, 0.625], ["Se", "32h", 0.0965, 0.2761, 0.9316]], "relaxed_in": "r²SCAN+rVV10", "starting_structure": "a measured one from the Crystallography Open Database"}, "values": {"r²SCAN_gap_without_the_coupling_eV": 2.12, "r²SCAN_gap_with_the_coupling_eV": 2.1, "valence_top_at": "near k = (0.51, 0, 0.1)", "conduction_bottom_at": "near k = (0, 0, 0.5)", "valence_spin_splitting_meV": 0, "valence_spin_splitting_coefficient_α_eV_Å": 0, "conduction_spin_splitting_meV": 0, "conduction_spin_splitting_coefficient_α_eV_Å": 0}, "ground_state": {"method": "r²SCAN+rVV10", "program": "dft", "energy_above_hull_meV_per_atom": 0, "magnetic_order": "none"}, "notes_on_the_results": {"notes": ["Without the coupling, neither edge is a threefold level that lies clear of the other bands, so no split-off energy is given."]}, "run_times": {"this_property": ["r²SCAN single point, 2 runs (16 atoms): 18 s (20 k-points) and 39 s (80 k-points) on 4 vCPUs (AMD EPYC).", "r²SCAN single point with band energies, 3 runs (16 atoms, 20 k-points): from 11 s (bands at 32 k-points) to 16 s (bands at 45 k-points) on 16 vCPUs (AMD EPYC), summing to 43 s.", "r²SCAN+SOC single point with band energies (16 atoms, 20 k-points, with a search for the band edges over many further k-points): 37 s on 16 vCPUs (AMD EPYC).", "Together these used 25 vCPU-minutes."]}}